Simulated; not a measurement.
{"formula": "Bi4Ge3O12", "space_group": "I-43d", "property": "point defect", "of": {"defect": "Bi on Ge's site"}, "method": {"name": "HSE06 supercell at one k-point, with the atoms held where r²SCAN left them after a search in PBEsol, and corrected for its size", "program": "VASP 6.6.1, with our DFT code for the band gap and the permittivities, and pydefect 0.10.1 for the correction", "known_error": "This sort of defect wasn't checked systematically, but donors' levels deeper than 0.1 eV were 0.3 eV from measured ones on average, and anion vacancies' 0.5 eV."}, "notes": ["Charges from +1 to −3 were calculated, in a supercell of 76 atoms whose images lie 10.5 Å apart. There, at one k-point, VASP relaxed 14 defect structures with PBEsol, and then, with r²SCAN, the best at each charge that the defect held. A relaxation stops, often at its first step in the second functional, once it is predicted to gain under 4 meV more in the first or 8 meV in the second, and that gain is counted. One that runs out of steps may have up to 50 meV left. The size correction (after Kumagai and Oba) uses a static permittivity of 15.5.", "Only the nearest neighbours are listed, so longer bonds may be left out.", "In such a compound of Bi, HSE06's gap may be too wide as well as too narrow, and the levels' depths err with it.", "The remaining notes are on the crystal's structure and ground state.", "With spin–orbit coupling a gap in r²SCAN is usually too narrow, so it needn't be nearer the real one than the gap without."], "caution": "Some of these results are doubtful; see the notes after them.", "structure": {"cell": {"a": 10.543}, "sites": [["Bi", "16c", 0.0865, 0.0865, 0.0865], ["Ge", "12a", 0.375, 0, 0.25], ["O", "48e", 0.0383, 0.1238, 0.6804]], "relaxed_in": "r²SCAN", "starting_structure": "a measured one from the Crystallography Open Database"}, "values": {"host_band_gap_eV": 4.96, "stable_charges": null, "transition_levels": [{"charges": "+1/-1", "above_valence_band_eV": null, "below_conduction_band_eV": null}, {"charges": "-1/-3", "above_valence_band_eV": 3.72, "below_conduction_band_eV": 1.24}]}, "ground_state": {"method": "r²SCAN", "program": "our DFT code", "energy_above_hull_meV_per_atom": 0, "magnetic_order": "none"}, "notes_on_the_results": {"notes": ["VASP then ran HSE06 on four of the defect's structures and on the perfect cell, with the atoms held. Those are the states that were stable in r²SCAN or might become so, and the hybrid hasn't tested any other charge. The valence-band top is the perfect cell's highest level, moved by r²SCAN's step from its k-point to the true top, and the gap of 5.0 eV is HSE06's by our DFT code. These values leave out spin–orbit coupling, which narrows the ground state's gap by 0.47 eV.", "As the Fermi level rises through the gap, the defect's charge seems to go from +1 to −1, then −3. (+1/−1) isn't settled: at a charge of 0, the search for a trapped hole found only one that has at most a quarter of its orbital on any one atom, and whose depth this method can't give. Such a carrier can still be a small polaron that one atom shares with its neighbours. By r²SCAN or r²SCAN+rVV10, with the self-interaction taken out, most that we examined had over two thirds of their orbital on seven atoms. Whatever that state's energy, the charges +1 and −1 cross 1.54 eV above the valence-band top and 3.42 eV below the conduction-band bottom, so the acceptor level is at least that deep. The charge of +1 may not be stable at all, since the state at a charge of 0 may lie lower. (−1/−3) lies 3.72 eV above the valence-band top and 1.24 eV below the conduction-band bottom. It takes more than one electron at once (negative U), and there the charge −2 lies 0.52 eV higher.", "Counting from the valence-band top, the study from r²SCAN's energies, in the same gap, has (+1/−1) unsettled at 1.50 eV; (−1/−3) at 3.67 eV. Not all of that study's levels are settled.", "At a charge of +1, it has 4 O at 2.01 Å, where Ge had 4 O at 1.75 Å. At a charge of −1, it has 3 O at 2.12 Å, where Ge had 4 O at 1.75 Å, and lies 0.5 Å off the site, and one O atom has moved 1.4 Å away from the defect's site. At a charge of −3, it has 3 O at 2.14 to 2.59 Å, where Ge had 4 O at 1.75 Å, and lies 0.3 Å off the site, and 2 O atoms have moved 1.4 Å away from the defect's site.", "At a charge of −1, HSE06 leaves a force of 0.8 eV/Å, net of any in the perfect cell, on an atom, so that state might gain up to some tenths of an eV by relaxing.", "The remaining notes are on the crystal's structure and ground state.", "The ground state's band edges weren't searched for again with spin–orbit coupling, so its gap with that may be too wide.", "Without spin–orbit coupling, a wide gap in r²SCAN of an oxide of Bi is typically within about 10% of the measured edge of absorption."]}, "run_times": {"this_property": ["Our DFT code, HSE06 single point with band energies (38 atoms, 2×2×2 k-mesh, bands at 2 k-points): 2.6 min on 16 vCPUs (Intel Xeon).", "Our DFT code, r²SCAN single point with band energies (38 atoms, 32 k-points, bands at 4 k-points): 48 s on 4 vCPUs (Intel Xeon).", "Our DFT code, r²SCAN DFPT Γ-point phonons, permittivity and Born charges with their ground state (38 atoms, 3×3×3 k-mesh): 12 min on 16 vCPUs (Intel Xeon).", "pydefect, finite-size charge corrections, 26 runs: 2 to 4 s each on 4 vCPUs (Intel Xeon), summing to 61 s.", "Its runs, timed or not, include those on the perfect crystal, and the semilocal search for the defect's structures."]}}